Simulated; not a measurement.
{"formula": "BiOF", "space_group": "Pnma", "property": "electric field gradients and quadrupole couplings", "method": {"name": "r²SCAN", "program": "dft", "known_error": "In our tests on 74 crystals, 83 quadrupole couplings of various elements lay typically 10% from the measured ones, and within 25% four times in five, though small ones can be far off."}, "notes": ["The gradients are for atoms at rest. Vzz is the tensor's principal value of largest size. A coupling is the size of eQVzz/h, for the isotope's tabulated quadrupole moment Q (Stone, IAEA, INDC(NDS)-0833, 2021, and for Bi arXiv:2503.19488). The gradients are calculated with harder PAW data than usual, which can change the gradients at elements other than Bi by about a tenth.", "Spin–orbit coupling is left out, which can move the gradients at and beside Bi. In our tests it moved some heavy elements' by next to nothing, and Bi's in Bi₂Se₃ by over half.", "The remaining notes are on the crystal's structure and ground state.", "With spin–orbit coupling a gap in r²SCAN is usually too narrow, so it needn't be nearer the real one than the gap without."], "caution": "Some of these results are doubtful; see the notes after them.", "values": {"sites": {"Bi": {"Vzz_1e21_V_per_m2": -49.1, "asymmetry": 0.79, "Vzz_axis": "at 24° to its shortest bond (to O)", "isotope": "209Bi", "quadrupole_coupling_size_MHz": 501, "highest_NQR_line_MHz": 79.2}, "O": {"Vzz_1e21_V_per_m2": -4.61, "asymmetry": 0.09, "isotope": "17O", "quadrupole_coupling_size_MHz": 2.85, "highest_NQR_line_MHz": 0.854}, "F": {"Vzz_1e21_V_per_m2": -3.39, "asymmetry": 0.81}}}, "structure": {"cell": {"a": 6.463, "b": 3.607, "c": 7.697}, "sites": [["Bi", "4c", 0.2039, 0.25, 0.0969], ["O", "4c", 0.0042, 0.25, 0.8647], ["F", "4c", 0.1456, 0.25, 0.414]], "relaxed_in": "r²SCAN", "starting_structure": "a calculated one from the Materials Project"}, "ground_state": {"method": "r²SCAN", "program": "dft", "energy_above_hull_meV_per_atom": 38, "magnetic_order": "none"}, "notes_on_the_results": {"notes": ["By Löwdin's projections, Bi's p orbital along the axis of Vzz holds 0.61 electrons, and the two across it 0.47 each on average. These counts move charge from anions to cations, so they compare only between sites with like neighbours, and to about 0.03 electron. In our tests an imbalance of under 0.2 electron followed the gradient poorly.", "Where the asymmetry is near 1, Vzz's sign and axis say little.", "The remaining notes are on the crystal's structure and ground state.", "The crystal lies 38 meV per atom above another structure of this formula, one built by analogy with a form of ScOF, in space group Pbcm.", "Another structure of this formula, a measured one (COD 1008842) in space group P4/nmm, lies 36 meV per atom below the crystal.", "Without spin–orbit coupling, a wide gap in r²SCAN of an oxide of Bi is typically within about 10% of the measured edge of absorption."]}, "run_times": {"this_property": ["r²SCAN single point with electric field gradients (12 atoms, 216 k-points, 800 eV cutoff): 28 s on 4 vCPUs (AMD EPYC).", "r²SCAN single point (12 atoms, 216 k-points): 18 s on 4 vCPUs (AMD EPYC).", "Together these used 3.1 vCPU-minutes."]}}